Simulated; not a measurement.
{"formula": "CH2ClF", "space_group": "P2_1", "property": "orbital make-up of the electronic states", "method": {"name": "r²SCAN+rVV10, with Löwdin's projections of the states", "program": "our DFT code", "known_error": "In our tests on 61 crystals, our DFT code and VASP agreed within 0.05 eV on a centre and 1 point on a share nine times in ten, but another choice of orbitals often changes a share by 10 to 60% of itself, and typically moves a centre by 0.1 eV, or by 0.3 for an early metal's d and 0.7 for a metal's p."}, "notes": ["Our DFT code projects the states on free atoms' orbitals, made orthogonal by Löwdin's method, and our own script averages over energy, so counts and shares are approximate.", "A shell's centre is the mean energy of the middle 80% of its filled states, over all its element's atoms, and its marks are the means around their 10% and 90% points. Its count includes its share of the bonds, so a formally empty shell has one too.", "Energies are from the valence-band top, and states are counted down to −12 eV. A shell may have gaps between its marks, so its centre is a mean and needn't be a level. Weight in a distant band can pull a mark far out, and the centre too.", "The shares of the highest filled and the lowest empty state are means over any states that are degenerate with them. Those within 0.3 eV can differ, since a flatter band nearby can outweigh that state.", "The rest of the states lies in shells that aren't named, such as most elements' outer s, or in no orbital, as between the atoms.", "The remaining notes are on the crystal's structure and ground state.", "In a crystal of molecules, the gap in r²SCAN+rVV10 was typically 35 to 45% narrower than by G₀W₀ in our tests."], "caution": "Some of these results are doubtful; see the notes after them.", "structure": {"cell": {"a": 4.968, "b": 4.024, "c": 6.625, "beta": 108.79}, "sites": [["C", "2a", 0.1478, 0, 0.3097], ["H", "2a", 0.0772, 0.4475, 0.7636], ["H", "2a", 0.1962, 0.2617, 0.3418], ["Cl", "2a", 0.3272, 0.8629, 0.1311], ["F", "2a", 0.2484, 0.825, 0.4969]], "relaxed_in": "r²SCAN+rVV10", "starting_structure": "a measured one from the Crystallography Open Database"}, "values": {"filled_shells": {"C 2p": {"electrons_per_atom": 2.5, "centre_eV": -5.22, "lower_mark_eV": -6.8, "upper_mark_eV": -1.7}, "H 1s": {"electrons_per_atom": 0.7, "centre_eV": -5.23, "lower_mark_eV": -10.4, "upper_mark_eV": -0.8}, "Cl 3p": {"electrons_per_atom": 5.1, "centre_eV": -1.35, "lower_mark_eV": -5.0, "upper_mark_eV": -0.2}, "F 2p": {"electrons_per_atom": 5.4, "centre_eV": -4.15, "lower_mark_eV": -7.4, "upper_mark_eV": -1.8}}, "shares_within_0.3_eV_of_the_valence_band_top_percent": {"Cl 3p": 79, "H 1s": 8, "C 2p": 6, "F 2p": 5, "the rest": 1}, "shares_within_0.3_eV_of_the_conduction_band_bottom_percent": {"C 2p": 34, "Cl 3p": 26, "H 1s": 5, "F 2p": 3, "the rest": 32}, "shares_of_the_highest_filled_state_percent": {"Cl 3p": 76, "H 1s": 8, "C 2p": 8, "F 2p": 7, "the rest": 1}, "shares_of_the_lowest_empty_state_percent": {"C 2p": 32, "Cl 3p": 27, "H 1s": 4, "F 2p": 2, "the rest": 35}}, "ground_state": {"method": "r²SCAN+rVV10", "program": "our DFT code", "energy_above_hull_meV_per_atom": 229, "magnetic_order": "none"}, "notes_on_the_results": {"notes": ["What a shell has below the lowest energy that is counted, as in the 2s bands of N, O and F, is left out, so its count can be short. That limit may run through a band here, so the marks and centres of H 1s may depend on it.", "The remaining notes are on the crystal's structure and ground state.", "Its volume ends 6% smaller than in the measured structure from which it began. The calculation leaves out thermal and zero-point expansion."]}, "run_times": {"this_property": ["Our DFT code, r²SCAN+rVV10 single point with density of states (10 atoms, 144 k-points, 1,512-point k-mesh for the density of states): 13 s on 16 vCPUs (AMD EPYC)."]}}